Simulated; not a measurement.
{"series": "On the (111) face of a bixbyite oxide, a metal atom takes 3 acac", "what_changes": "the compound", "about": "These values are gathered from the members' own records, and the series may have further members that aren't given here. A pair of members is compared in the methods that have both. The methods disagree on it if two put it in opposite orders, each by more than any stated margin, and it's otherwise too close to tell if one is within that margin. Signs are counted likewise. A percentage is null where the mean size is within the margin. Agreement between methods doesn't show that they're right.", "quantities": [{"quantity": "the energy to take up the last ligand from its acid, in eV", "methods_and_checks": ["A model of a step in thermal atomic layer etching. Materials and reagents are varied systematically, so this pair needn't be a known or workable etch. Each value is the energy of its equation's right side less the left, so a large positive one is a very unfavourable step. What isn't in square brackets is a gas. Each gas is the one written molecule, though some would condense or form dimers, as those of Al and Ga do strongly. Plane-wave PAW DFT, with no zero-point terms. Learned potentials proposed the structures, r²SCAN+rVV10 converged them, and any other method is a single point on those. RPBE has no dispersion term, so can put a state that dispersion binds, as it does a large adsorbed molecule, far too high. This sort missed our check against whether acetylacetone etches oxide powders continuously, a little or not at all, which tests only an order. Over 9 cases, the energy of an atom's whole removal from one flat face in r²SCAN+rVV10 put 7 of 20 like pairs (35%) in the measured order, where the mark was 75% and chance gives 50%. So these energies alone don't tell which oxides an acid etches. No other acid was tested. Split afterwards, 4 of 6 pairs of one valence were right, but only 3 of the other 14. The likely reason is that these energies lack the entropy of the gas that is used up, and so favour a metal that takes more ligands. With two or more ligands on the atom, one search alone can miss a far lower form. "], "members": [{"member": "In₂O₃", "note": "[In with 2 acac, 2 H] + Hacac → [In with 3 acac, 3 H]. With 2 acac, 1 of the surface's own O has changed site. That state's energy includes this, on which the methods can differ much. acac is acetylacetonate. By a learned potential, the surface with 3 acac on its In atom and 3 H on its O atoms is metastable by about 1.5 eV. Its own record lists a doubt.", "r²SCAN+rVV10": -1.21, "HSE06-D3(BJ)": -1.07, "rev-vdW-DF2": -1.01, "RPBE": 0.16, "ωB97M-V": -1.24}, {"member": "Sc₂O₃", "note": "[Sc with 2 acac, 2 H] + Hacac → [Sc with 3 acac, 3 H]. With 2 acac, 1 of the surface's own O has changed site. That state's energy includes this, on which the methods can differ much. With 2 acac, a ligand is mainly bonded to a neighbouring Sc atom. With 3 acac, the Sc atom has moved 2.3 Å from its site, and is already partly removed. acac is acetylacetonate. By a learned potential, the surface with 3 acac on its Sc atom and 3 H on its O atoms is metastable by about 1.4 eV. Its own record lists a doubt.", "r²SCAN+rVV10": -1.26, "HSE06-D3(BJ)": -1.35, "rev-vdW-DF2": -1.07, "RPBE": -0.08, "ωB97M-V": -1.31}, {"member": "Y₂O₃", "note": "No reliable value was found."}], "agreement": {"margin": 0.03, "all methods but RPBE": {"on_each_member's_sign": {"agree": 2, "disagree": 0}, "on_each_pair's_order": {"agree": 1, "disagree": 0}}, "all methods": {"on_each_member's_sign": {"agree": 1, "disagree": 1}, "on_each_pair's_order": {"agree": 1, "disagree": 0}}, "HSE06-D3(BJ) against r²SCAN+rVV10": {"on_each_member's_sign": {"agree": 2, "disagree": 0}, "on_each_pair's_order": {"agree": 1, "disagree": 0}, "mean_difference": 0.025, "mean_absolute_difference_as_percent_of_the_mean_size": 9.3, "mean_absolute_difference_in_changes_between_members_as_percent_of_their_mean_size": 460.0}, "rev-vdW-DF2 against r²SCAN+rVV10": {"on_each_member's_sign": {"agree": 2, "disagree": 0}, "on_each_pair's_order": {"agree": 1, "disagree": 0}, "mean_difference": 0.195, "mean_absolute_difference_as_percent_of_the_mean_size": 15.8, "mean_absolute_difference_in_changes_between_members_as_percent_of_their_mean_size": 20.0}, "ωB97M-V against r²SCAN+rVV10": {"on_each_member's_sign": {"agree": 2, "disagree": 0}, "on_each_pair's_order": {"agree": 1, "disagree": 0}, "mean_difference": -0.04, "mean_absolute_difference_as_percent_of_the_mean_size": 3.2, "mean_absolute_difference_in_changes_between_members_as_percent_of_their_mean_size": 40.0}, "RPBE against r²SCAN+rVV10": {"on_each_member's_sign": {"agree": 1, "disagree": 1}, "on_each_pair's_order": {"agree": 1, "disagree": 0}, "mean_difference": 1.27, "mean_absolute_difference_as_percent_of_the_mean_size": 103.2, "mean_absolute_difference_in_changes_between_members_as_percent_of_their_mean_size": 380.0}}}, {"quantity": "the energy for the atom to leave with its ligands, in eV", "methods_and_checks": ["A model of a step in thermal atomic layer etching. Materials and reagents are varied systematically, so this pair needn't be a known or workable etch. Each value is the energy of its equation's right side less the left, so a large positive one is a very unfavourable step. What isn't in square brackets is a gas. Each gas is the one written molecule, though some would condense or form dimers, as those of Al and Ga do strongly. Plane-wave PAW DFT, with no zero-point terms. Learned potentials proposed the structures, r²SCAN+rVV10 converged them, and any other method is a single point on those. RPBE has no dispersion term, so can put a state that dispersion binds, as it does a large adsorbed molecule, far too high. This sort missed our check against whether acetylacetone etches oxide powders continuously, a little or not at all, which tests only an order. Over 9 cases, the energy of an atom's whole removal from one flat face in r²SCAN+rVV10 put 7 of 20 like pairs (35%) in the measured order, where the mark was 75% and chance gives 50%. So these energies alone don't tell which oxides an acid etches. No other acid was tested. Split afterwards, 4 of 6 pairs of one valence were right, but only 3 of the other 14. The likely reason is that these energies lack the entropy of the gas that is used up, and so favour a metal that takes more ligands. With two or more ligands on the atom, one search alone can miss a far lower form. "], "members": [{"member": "In₂O₃", "note": "[In with 3 acac, 3 H] → [vacancy, 3 H] + In(acac)₃. By a learned potential, the surface with 3 acac on its In atom and 3 H on its O atoms is metastable by about 1.5 eV. Its own record lists a doubt.", "r²SCAN+rVV10": 3.73, "HSE06-D3(BJ)": 3.61, "rev-vdW-DF2": 2.83, "RPBE": -0.67, "ωB97M-V": 3.95}, {"member": "Sc₂O₃", "note": "[Sc with 3 acac, 3 H] → [vacancy, 3 H] + Sc(acac)₃. With 3 acac, the Sc atom has moved 2.3 Å from its site, and is already partly removed. By a learned potential, the surface with 3 acac on its Sc atom and 3 H on its O atoms is metastable by about 1.4 eV. Its own record lists a doubt.", "r²SCAN+rVV10": 4.16, "HSE06-D3(BJ)": 4.62, "rev-vdW-DF2": 3.46, "RPBE": 0.05, "ωB97M-V": 4.48}, {"member": "Y₂O₃", "note": "No reliable value was found."}], "agreement": {"margin": 0.03, "all methods but RPBE": {"on_each_member's_sign": {"agree": 2, "disagree": 0}, "on_each_pair's_order": {"agree": 1, "disagree": 0}}, "all methods": {"on_each_member's_sign": {"agree": 1, "disagree": 1}, "on_each_pair's_order": {"agree": 1, "disagree": 0}}, "HSE06-D3(BJ) against r²SCAN+rVV10": {"on_each_member's_sign": {"agree": 2, "disagree": 0}, "on_each_pair's_order": {"agree": 1, "disagree": 0}, "mean_difference": 0.17, "mean_absolute_difference_as_percent_of_the_mean_size": 7.4, "mean_absolute_difference_in_changes_between_members_as_percent_of_their_mean_size": 134.9}, "rev-vdW-DF2 against r²SCAN+rVV10": {"on_each_member's_sign": {"agree": 2, "disagree": 0}, "on_each_pair's_order": {"agree": 1, "disagree": 0}, "mean_difference": -0.8, "mean_absolute_difference_as_percent_of_the_mean_size": 20.3, "mean_absolute_difference_in_changes_between_members_as_percent_of_their_mean_size": 46.5}, "ωB97M-V against r²SCAN+rVV10": {"on_each_member's_sign": {"agree": 2, "disagree": 0}, "on_each_pair's_order": {"agree": 1, "disagree": 0}, "mean_difference": 0.27, "mean_absolute_difference_as_percent_of_the_mean_size": 6.8, "mean_absolute_difference_in_changes_between_members_as_percent_of_their_mean_size": 23.3}, "RPBE against r²SCAN+rVV10": {"on_each_member's_sign": {"agree": 1, "disagree": 1}, "on_each_pair's_order": {"agree": 1, "disagree": 0}, "mean_difference": -4.26, "mean_absolute_difference_as_percent_of_the_mean_size": 107.9, "mean_absolute_difference_in_changes_between_members_as_percent_of_their_mean_size": 67.4}}}, {"quantity": "the energy of the whole removal from this site, in eV", "methods_and_checks": ["A model of a step in thermal atomic layer etching. Materials and reagents are varied systematically, so this pair needn't be a known or workable etch. Each value is the energy of its equation's right side less the left, so a large positive one is a very unfavourable step. What isn't in square brackets is a gas. Each gas is the one written molecule, though some would condense or form dimers, as those of Al and Ga do strongly. Plane-wave PAW DFT, with no zero-point terms. Learned potentials proposed the structures, r²SCAN+rVV10 converged them, and any other method is a single point on those. RPBE has no dispersion term, so can put a state that dispersion binds, as it does a large adsorbed molecule, far too high. This sort missed our check against whether acetylacetone etches oxide powders continuously, a little or not at all, which tests only an order. Over 9 cases, the energy of an atom's whole removal from one flat face in r²SCAN+rVV10 put 7 of 20 like pairs (35%) in the measured order, where the mark was 75% and chance gives 50%. So these energies alone don't tell which oxides an acid etches. No other acid was tested. Split afterwards, 4 of 6 pairs of one valence were right, but only 3 of the other 14. The likely reason is that these energies lack the entropy of the gas that is used up, and so favour a metal that takes more ligands. With two or more ligands on the atom, one search alone can miss a far lower form. "], "members": [{"member": "In₂O₃", "note": "[surface] + 3 Hacac → [vacancy, 3 H] + In(acac)₃. Its own record lists a doubt.", "r²SCAN+rVV10": -1.12, "HSE06-D3(BJ)": -0.94, "rev-vdW-DF2": -0.76, "RPBE": -0.5, "ωB97M-V": -1.2}, {"member": "Sc₂O₃", "note": "[surface] + 3 Hacac → [vacancy, 3 H] + Sc(acac)₃. Its own record lists a doubt.", "r²SCAN+rVV10": -1.5, "HSE06-D3(BJ)": -1.27, "rev-vdW-DF2": -1.27, "RPBE": -1.13, "ωB97M-V": -1.6}, {"member": "Y₂O₃", "note": "[surface] + 3 Hacac → [vacancy, 3 H] + Y(acac)₃.", "r²SCAN+rVV10": -1.65, "HSE06-D3(BJ)": -1.53, "rev-vdW-DF2": -1.46, "RPBE": -1.55, "ωB97M-V": -1.77}], "agreement": {"margin": 0.03, "all methods but RPBE": {"on_each_member's_sign": {"agree": 3, "disagree": 0}, "on_each_pair's_order": {"agree": 3, "disagree": 0}}, "all methods": {"on_each_member's_sign": {"agree": 3, "disagree": 0}, "on_each_pair's_order": {"agree": 3, "disagree": 0}}, "HSE06-D3(BJ) against r²SCAN+rVV10": {"on_each_member's_sign": {"agree": 3, "disagree": 0}, "on_each_pair's_order": {"agree": 3, "disagree": 0}, "mean_difference": 0.177, "mean_absolute_difference_as_percent_of_the_mean_size": 12.4, "mean_absolute_difference_in_changes_between_members_as_percent_of_their_mean_size": 20.8}, "rev-vdW-DF2 against r²SCAN+rVV10": {"on_each_member's_sign": {"agree": 3, "disagree": 0}, "on_each_pair's_order": {"agree": 3, "disagree": 0}, "mean_difference": 0.26, "mean_absolute_difference_as_percent_of_the_mean_size": 18.3, "mean_absolute_difference_in_changes_between_members_as_percent_of_their_mean_size": 32.1}, "ωB97M-V against r²SCAN+rVV10": {"on_each_member's_sign": {"agree": 3, "disagree": 0}, "on_each_pair's_order": {"agree": 3, "disagree": 0}, "mean_difference": -0.1, "mean_absolute_difference_as_percent_of_the_mean_size": 7.0, "mean_absolute_difference_in_changes_between_members_as_percent_of_their_mean_size": 7.5}, "RPBE against r²SCAN+rVV10": {"on_each_member's_sign": {"agree": 3, "disagree": 0}, "on_each_pair's_order": {"agree": 3, "disagree": 0}, "mean_difference": 0.363, "mean_absolute_difference_as_percent_of_the_mean_size": 25.5, "mean_absolute_difference_in_changes_between_members_as_percent_of_their_mean_size": 98.1}}}, {"quantity": "the energy of the whole removal from the bulk crystal, in eV", "methods_and_checks": ["A model of a step in thermal atomic layer etching. Materials and reagents are varied systematically, so this pair needn't be a known or workable etch. Each value is the energy of its equation's right side less the left, so a large positive one is a very unfavourable step. What isn't in square brackets is a gas. Each gas is the one written molecule, though some would condense or form dimers, as those of Al and Ga do strongly. Plane-wave PAW DFT, with no zero-point terms. Learned potentials proposed the structures, r²SCAN+rVV10 converged them, and any other method is a single point on those. RPBE has no dispersion term, so can put a state that dispersion binds, as it does a large adsorbed molecule, far too high. This sort missed our check against whether acetylacetone etches oxide powders continuously, a little or not at all, which tests only an order. Over 9 cases, the energy of an atom's whole removal from one flat face in r²SCAN+rVV10 put 7 of 20 like pairs (35%) in the measured order, where the mark was 75% and chance gives 50%. So these energies alone don't tell which oxides an acid etches. No other acid was tested. Split afterwards, 4 of 6 pairs of one valence were right, but only 3 of the other 14. The likely reason is that these energies lack the entropy of the gas that is used up, and so favour a metal that takes more ligands. With two or more ligands on the atom, one search alone can miss a far lower form. "], "members": [{"member": "In₂O₃", "note": "[In's share of the crystal] + 3 Hacac → In(acac)₃ + 1.5 H₂O. Its own record lists a doubt.", "r²SCAN+rVV10": 0.11, "HSE06-D3(BJ)": 0.2, "rev-vdW-DF2": 0.16, "RPBE": -0.19, "ωB97M-V": -0.02}, {"member": "Sc₂O₃", "note": "[Sc's share of the crystal] + 3 Hacac → Sc(acac)₃ + 1.5 H₂O. Its own record lists a doubt.", "r²SCAN+rVV10": -0.13, "HSE06-D3(BJ)": 0.06, "rev-vdW-DF2": -0.1, "RPBE": -0.45, "ωB97M-V": -0.27}, {"member": "Y₂O₃", "note": "[Y's share of the crystal] + 3 Hacac → Y(acac)₃ + 1.5 H₂O.", "r²SCAN+rVV10": -0.24, "HSE06-D3(BJ)": -0.13, "rev-vdW-DF2": -0.22, "RPBE": -0.67, "ωB97M-V": -0.39}], "agreement": {"margin": 0.03, "all methods but RPBE": {"on_each_member's_sign": {"agree": 1, "disagree": 1, "too_close_to_tell": 1}, "on_each_pair's_order": {"agree": 3, "disagree": 0}}, "all methods": {"on_each_member's_sign": {"agree": 1, "disagree": 2}, "on_each_pair's_order": {"agree": 3, "disagree": 0}}, "HSE06-D3(BJ) against r²SCAN+rVV10": {"on_each_member's_sign": {"agree": 2, "disagree": 1}, "on_each_pair's_order": {"agree": 3, "disagree": 0}, "mean_difference": 0.13, "mean_absolute_difference_as_percent_of_the_mean_size": 81.2, "mean_absolute_difference_in_changes_between_members_as_percent_of_their_mean_size": 28.6}, "rev-vdW-DF2 against r²SCAN+rVV10": {"on_each_member's_sign": {"agree": 3, "disagree": 0}, "on_each_pair's_order": {"agree": 3, "disagree": 0}, "mean_difference": 0.0333, "mean_absolute_difference_as_percent_of_the_mean_size": 20.8, "mean_absolute_difference_in_changes_between_members_as_percent_of_their_mean_size": 8.6}, "ωB97M-V against r²SCAN+rVV10": {"on_each_member's_sign": {"agree": 2, "disagree": 0, "too_close_to_tell": 1}, "on_each_pair's_order": {"agree": 3, "disagree": 0}, "mean_difference": -0.14, "mean_absolute_difference_as_percent_of_the_mean_size": 87.5, "mean_absolute_difference_in_changes_between_members_as_percent_of_their_mean_size": 5.7}, "RPBE against r²SCAN+rVV10": {"on_each_member's_sign": {"agree": 2, "disagree": 1}, "on_each_pair's_order": {"agree": 3, "disagree": 0}, "mean_difference": -0.35, "mean_absolute_difference_as_percent_of_the_mean_size": 218.8, "mean_absolute_difference_in_changes_between_members_as_percent_of_their_mean_size": 37.1}}}]}